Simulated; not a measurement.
{"formula": "Ba5Re3O15Cl", "space_group": "P6_3cm", "property": "point defect", "of": {"defect": "V on Re's site"}, "method": {"name": "r²SCAN supercell at one k-point, searched from several starting structures in PBEsol, corrected for its size, and set against HSE06's band edges", "program": "VASP 6.6.1, with our DFT code for the band edges and the permittivity, and pydefect 0.10.1 for the correction", "known_error": "Twenty-nine levels of Ti to Cu, nearly all in tetrahedral semiconductors, were 0.2 eV from measured ones on average, but both in gaps of over 3.5 eV were 0.8 too high; formation energies were 0.5 eV off for Schottky and Frenkel pairs, nearly all in halides, and a like calculation of neutral oxygen vacancies was 0.8 eV off."}, "notes": ["Charges from +2 to −2 were calculated, in a supercell of 96 atoms whose images lie 11.0 Å apart. There, at one mean-value k-point, away from Γ, VASP relaxed 20 defect structures with PBEsol, and then, with r²SCAN, the best at each charge that the defect held. A relaxation stops, often at its first step in the second functional, once it is predicted to gain under 4 meV more in the first or 8 meV in the second, and that gain is counted. One that runs out of steps may have up to 50 meV left. The size correction (after Kumagai and Oba) uses a static permittivity of 10.9 to 12.0 by axis.", "The band edges are HSE06's, by our DFT code, 4.1 eV apart. Aligned by the mean electrostatic potential, HSE06's valence-band top lies 0.75 eV below r²SCAN's, and its conduction-band bottom 0.34 eV above r²SCAN's, whose gap is 3.01 eV with the supercell's settings. These values leave out spin–orbit coupling, which narrows the ground state's gap by 0.03 eV. Unless it is said below, a deep level stays put while those edges move, so its depth changes by that edge's shift.", "This V has no valence electron left to give once the defect's charge is −2, so at 0 the further holes are on the host's atoms. Only the nearest neighbours are listed, so longer bonds may be left out.", "The remaining notes are on the crystal's structure and ground state.", "The gap in r²SCAN is typically 20 to 30% too narrow, by our tests."], "caution": "Some of these results are doubtful; see the notes after them.", "structure": {"cell": {"a": 10.963, "c": 7.811}, "sites": [["Ba", "4b", "1/3", "2/3", 0], ["Ba", "6c", 0.2632, 0, 0.2396], ["Re", "6c", 0.3916, 0, 0.7946], ["O", "6c", 0.2965, 0, 0.6165], ["O", "12d", 0.1304, 0.5527, 0.2551], ["O", "12d", 0.1316, 0.3897, 0.9353], ["Cl", "2a", 0, 0, 0.4565]], "relaxed_in": "r²SCAN", "starting_structure": "a calculated one from the Materials Project"}, "values": {"stable_charges": null, "transition_levels": null}, "ground_state": {"method": "r²SCAN", "program": "our DFT code", "energy_above_hull_meV_per_atom": 0, "magnetic_order": "none"}, "notes_on_the_results": {"notes": ["The defect's levels aren't settled, since at a charge of +2, 0 and −1 a run didn't finish or didn't settle.", "The study goes on without counting those runs of the defect, so none of the numbers below is settled. As the Fermi level rises through the gap, the defect's charge goes from +1 to 0, then −1, then −2. (+1/0) lies 0.81 eV above the valence-band top and 3.29 eV below the conduction-band bottom. (0/−1) lies 2.60 eV above the valence-band top and 1.50 eV below the conduction-band bottom. (−1/−2) lies 2.74 eV above the valence-band top and 1.36 eV below the conduction-band bottom.", "At a charge of −2, it has 5 O at 1.71 to 1.86 Å, where Re had 5 O at 1.74 to 1.84 Å. At a charge of −1, with one unpaired electron and 90% of the atoms' spin on two O, it has 5 O at 1.70 to 1.91 Å, where Re had 5 O at 1.74 to 1.84 Å. At a charge of 0, it has 5 O at 1.68 to 1.93 Å, where Re had 5 O at 1.74 to 1.84 Å, and lies 0.3 Å off the site, and two O have formed a bond of 1.50 Å. At a charge of +1, with one unpaired electron and 39% of the atoms' spin on two O, it has 5 O at 1.67 to 1.96 Å, where Re had 5 O at 1.74 to 1.84 Å, and lies 0.3 Å off the site, and two O have formed a bond of 1.45 Å.", "Formation energy, not settled: 1.76 eV with the Fermi level in mid-gap (0.95 eV at the valence-band top and −1.10 eV at the conduction-band bottom), under the conditions of growth that favour the defect most, with chemical potentials, counted from the elements at 0 K, of −9.16 eV for V and −6.75 eV for Re, in equilibrium with O₂ gas at 1000 K and 1 bar and solid Ba₅V₃O₁₂Cl from the Materials Project. Where the energy is below zero, the defect would form until it had moved the Fermi level.", "At a charge of −1 the defect can capture a hole from the valence-band top, which frees 2.60 eV. Its luminescence isn't settled, since its levels aren't, so these numbers are only for information. The atoms then move, by 7.8 amu^½ Å in mass-weighted distance, and give 2.11 eV to phonons, so the emission peaks at 0.50 eV. Of that relaxation, 0.22 eV is the correction for the cell's size, mostly for the ions' polarisation beyond it. The motion and its forces are only those within the cell. By the forces that set off that motion, the phonons' mean energy is 22 meV, and so the Huang–Rhys factor is 97. That makes the band 0.50 eV wide at half its height in the cold, and 0.80 eV at 300 K. The two states' parabolas cross 0.03 eV up, which is the classical barrier to capture without light. Any error in HSE06's gap passes into these energies.", "At a charge of +2, 0, −1 and −2 at least one starting structure didn't settle, or rearranged the whole cell, and is left out. Where V has a partly filled d or f shell, its levels are less sure, since r²SCAN misplaces such a shell. At a charge of +2 a state with two unpaired electrons lay lowest in PBEsol, but had some of its charge in a band. So the one that was kept, with no unpaired electrons, may be an excited state, and that charge more stable than it seems."]}, "run_times": {"this_property": ["Our DFT code, r²SCAN single point (48 atoms, 3×3×3 k-mesh): 29 s on 4 vCPUs (AMD EPYC 9R45).", "Our DFT code, HSE06 single point with band energies (48 atoms, 12 k-points, bands at 1 k-point): 3.5 min on 32 vCPUs (Intel Xeon).", "Our DFT code, r²SCAN single point with band energies (48 atoms, 36 k-points, bands at 4 k-points): 27 s on 16 vCPUs (Intel Xeon).", "Our DFT code, r²SCAN DFPT Γ-point phonons, permittivity and Born charges with their ground state (48 atoms, 3×3×3 k-mesh, further k-points of its own for the field's response): 11 s on one H100 GPU.", "pydefect, finite-size charge corrections, 16 runs: 2 to 4 s each on 4 vCPUs, summing to 49 s.", "Its runs, timed or not, include those on the perfect crystal, and any on an element, but not those behind its hull of competing phases."]}}